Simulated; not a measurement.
{"formula": "C16H11NO3", "space_group": "P-1", "property": "electric field gradients and quadrupole couplings", "method": {"name": "r²SCAN+rVV10", "program": "dft", "known_error": "In our tests on 74 crystals, 83 quadrupole couplings of various elements lay typically 10% from the measured ones, and within 25% four times in five, though small ones can be far off."}, "notes": ["The gradients are for atoms at rest. Vzz is the tensor's principal value of largest size. A coupling is the size of eQVzz/h, for the isotope's tabulated quadrupole moment Q (Stone, IAEA, INDC(NDS)-0833, 2021). A site's number counts its element's sites in the structure's order.", "Our tests had no ²H, and no ¹⁴N in a molecule. Where water or a CH₃, NH₃ or NH₄ group turns, a measured coupling is an average, and can be far smaller."], "caution": "Some of these results are doubtful; see the notes after them.", "values": {"sites": {"C1": {"Vzz_1e21_V_per_m2": -3.45, "asymmetry": 0.29}, "C2": {"Vzz_1e21_V_per_m2": 2.77, "asymmetry": 0.24}, "C3": {"Vzz_1e21_V_per_m2": 2.08, "asymmetry": 0.31}, "C4": {"Vzz_1e21_V_per_m2": 4.02, "asymmetry": 0.4}, "C5": {"Vzz_1e21_V_per_m2": 0.78, "asymmetry": 0.09}, "C6": {"Vzz_1e21_V_per_m2": 1.72, "asymmetry": 0.29}, "C7": {"Vzz_1e21_V_per_m2": -2.49, "asymmetry": 0.53}, "C8": {"Vzz_1e21_V_per_m2": 3.45, "asymmetry": 0.09}, "C9": {"Vzz_1e21_V_per_m2": 2.86, "asymmetry": 0.31}, "C10": {"Vzz_1e21_V_per_m2": 2.44, "asymmetry": 0.2}, "C11": {"Vzz_1e21_V_per_m2": -2.76, "asymmetry": 0.89}, "C12": {"Vzz_1e21_V_per_m2": 3.96, "asymmetry": 0.09}, "C13": {"Vzz_1e21_V_per_m2": 2.15, "asymmetry": 0.48}, "C14": {"Vzz_1e21_V_per_m2": 4.51, "asymmetry": 0.31}, "C15": {"Vzz_1e21_V_per_m2": 3.4, "asymmetry": 0.14}, "C16": {"Vzz_1e21_V_per_m2": 3.15, "asymmetry": 0.1}, "H1": {"Vzz_1e21_V_per_m2": 2.87, "asymmetry": 0.08, "isotope": "2H", "quadrupole_coupling_size_MHz": 0.198, "highest_NQR_line_MHz": 0.152}, "H2": {"Vzz_1e21_V_per_m2": 2.76, "asymmetry": 0.15, "isotope": "2H", "quadrupole_coupling_size_MHz": 0.19, "highest_NQR_line_MHz": 0.15}, "H3": {"Vzz_1e21_V_per_m2": 2.93, "asymmetry": 0.09, "isotope": "2H", "quadrupole_coupling_size_MHz": 0.202, "highest_NQR_line_MHz": 0.156}, "H4": {"Vzz_1e21_V_per_m2": 2.92, "asymmetry": 0.02, "isotope": "2H", "quadrupole_coupling_size_MHz": 0.202, "highest_NQR_line_MHz": 0.153}, "H5": {"Vzz_1e21_V_per_m2": 2.92, "asymmetry": 0.07, "isotope": "2H", "quadrupole_coupling_size_MHz": 0.202, "highest_NQR_line_MHz": 0.155}, "H6": {"Vzz_1e21_V_per_m2": 2.88, "asymmetry": 0.09, "isotope": "2H", "quadrupole_coupling_size_MHz": 0.199, "highest_NQR_line_MHz": 0.154}, "H7": {"Vzz_1e21_V_per_m2": 3.12, "asymmetry": 0.17, "isotope": "2H", "quadrupole_coupling_size_MHz": 0.215, "highest_NQR_line_MHz": 0.171}, "H8": {"Vzz_1e21_V_per_m2": 2.84, "asymmetry": 0.04, "isotope": "2H", "quadrupole_coupling_size_MHz": 0.196, "highest_NQR_line_MHz": 0.149}, "H9": {"Vzz_1e21_V_per_m2": 2.87, "asymmetry": 0.04, "isotope": "2H", "quadrupole_coupling_size_MHz": 0.198, "highest_NQR_line_MHz": 0.151}, "H10": {"Vzz_1e21_V_per_m2": 2.9, "asymmetry": 0.05, "isotope": "2H", "quadrupole_coupling_size_MHz": 0.2, "highest_NQR_line_MHz": 0.153}, "H11": {"Vzz_1e21_V_per_m2": 2.93, "asymmetry": 0.07, "isotope": "2H", "quadrupole_coupling_size_MHz": 0.202, "highest_NQR_line_MHz": 0.155}, "O1": {"Vzz_1e21_V_per_m2": -15.6, "asymmetry": 0.22, "isotope": "17O", "quadrupole_coupling_size_MHz": 9.67, "highest_NQR_line_MHz": 2.87}, "O2": {"Vzz_1e21_V_per_m2": 14.4, "asymmetry": 0.52, "isotope": "17O", "quadrupole_coupling_size_MHz": 8.91, "highest_NQR_line_MHz": 2.55}, "O3": {"Vzz_1e21_V_per_m2": -17.1, "asymmetry": 0.11, "isotope": "17O", "quadrupole_coupling_size_MHz": 10.6, "highest_NQR_line_MHz": 3.16}, "N": {"Vzz_1e21_V_per_m2": -5.81, "asymmetry": 0.51, "Vzz_axis": "at 88° to the line to its nearest atom, an H", "isotope": "14N", "quadrupole_coupling_size_MHz": 2.87, "highest_NQR_line_MHz": 2.52}}}, "structure": {"cell": {"a": 3.646, "b": 12.265, "c": 14.151, "alpha": 112.41, "beta": 92.71, "gamma": 94.89}, "sites": [["C", "2i", 0.0054, 0.278, 0.2612], ["C", "2i", 0.0133, 0.1317, 0.336], ["C", "2i", 0.0812, 0.8382, 0.7456], ["C", "2i", 0.168, 0.3894, 0.7673], ["C", "2i", 0.1824, 0.3438, 0.6591], ["C", "2i", 0.1977, 0.3623, 0.3508], ["C", "2i", 0.1971, 0.2165, 0.4266], ["C", "2i", 0.2885, 0.3615, 0.9309], ["C", "2i", 0.2976, 0.3191, 0.8251], ["C", "2i", 0.291, 0.332, 0.433], ["C", "2i", 0.3057, 0.2353, 0.6066], ["C", "2i", 0.4023, 0.2953, 0.9853], ["C", "2i", 0.4263, 0.2087, 0.7738], ["C", "2i", 0.4507, 0.1644, 0.6632], ["C", "2i", 0.4628, 0.8583, 0.1713], ["C", "2i", 0.4758, 0.8151, 0.0659], ["H", "2i", 0.0564, 0.9579, 0.6685], ["H", "2i", 0.0512, 0.6114, 0.8058], ["H", "2i", 0.0731, 0.3944, 0.6183], ["H", "2i", 0.1913, 0.4468, 0.9702], ["H", "2i", 0.2282, 0.9031, 0.8154], ["H", "2i", 0.2809, 0.4507, 0.3537], ["H", "2i", 0.3661, 0.0934, 0.4815], ["H", "2i", 0.3632, 0.943, 0.2127], ["H", "2i", 0.3948, 0.3293, 0.0677], ["H", "2i", 0.3846, 0.8653, 0.0223], ["H", "2i", 0.4512, 0.3968, 0.5004], ["O", "2i", 0.0348, 0.4839, 0.8151], ["O", "2i", 0.0996, 0.6975, 0.8196], ["O", "2i", 0.4159, 0.9279, 0.3845], ["N", "2i", 0.2992, 0.1783, 0.5047]], "relaxed_in": "r²SCAN+rVV10", "starting_structure": "a measured one from the Crystallography Open Database"}, "ground_state": {"method": "r²SCAN+rVV10", "program": "dft", "energy_above_hull_meV_per_atom": 216, "magnetic_order": "none"}, "notes_on_the_results": {"notes": ["By Löwdin's projections, N's p orbital along the axis of Vzz holds 1.53 electrons, and the two across it 1.25 each on average. These counts move charge from anions to cations, so they compare only between sites with like neighbours, and to about 0.03 electron. In our tests such counts followed large changes of a gradient, but not always those of about 10%.", "Where the asymmetry is near 1, Vzz's sign and axis say little.", "The remaining notes are on the crystal's structure and ground state.", "Its volume ends 8% smaller than in the measured structure from which it began. The calculation leaves out thermal and zero-point expansion.", "In our tests on crystals of molecules, so narrow a gap in r²SCAN+rVV10 was typically 25 to 40% narrower than HSE06's, which may itself be too narrow."]}, "run_times": {"this_property": ["r²SCAN+rVV10 single point with electric field gradients (62 atoms, 84 k-points): 29 s on 16 vCPUs (AMD EPYC).", "r²SCAN+rVV10 single point (62 atoms, 84 k-points): 58 s on 16 vCPUs (Intel Xeon).", "Together these used 23 vCPU-minutes."]}}